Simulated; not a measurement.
{"conductor": "Mo (bcc)", "grain_boundary": "asymmetric 52.2° boundary (3 -4 0)/(2 -11 10) (Σ75)", "guest": "C", "series": ["One C atom in each repeat of the asymmetric 52.2° boundary (3 -4 0)/(2 -11 10) (Σ75) of Mo (bcc)"], "method_of_the_energies": "Plane-wave PAW DFT in our DFT code, at 0 K, without vibrations or spin–orbit coupling. The periodic cell has 296 atoms, and two boundaries about 16 Å apart, which an inversion makes alike. r²SCAN relaxed its atoms (to 0.015 eV/Å, on a coarser mesh, and without the program's test for saddles) and its third vector. The energies are single points on a mesh of 14 k-points in the whole zone, in a single layer along the normal, with a Gaussian smearing of 0.15 eV extrapolated to none, and with the search for lower electronic states on. Those in PBEsol and RPBE are on r²SCAN's structures, scaled evenly to each method's own bulk volume. The plane waves fade out smoothly around 540 eV in r²SCAN, 510 eV in PBEsol and 510 eV in RPBE. The segregation energy is the cost of moving the guest to the boundary from the perfect crystal, so a negative one favours the boundary. In the perfect crystal the guest has the lowest of 2 forms that r²SCAN relaxed, in holes that a learned potential proposed or in an atom's place. That cell is fixed, and has 144 sites and 64 k-points. Any of the host's atoms that are gained or lost count at the bulk's energy. The clean boundary has the same cutoffs and k-points.", "method_of_the_resistance": "Landauer transmission at zero bias between two semi-infinite perfect crystals, from plane-wave PAW DFT in our DFT code, in r²SCAN, PBEsol and LAK (the meta-GGA of Lebeda, Aschebrock and Kümmel), all on one structure. The junction's potential comes from a slab of 437 atoms, with about 15 Å or more of each crystal, k-points that span 38 Å or more, a Gaussian smearing of 0.1 eV and no search for lower electronic states. Each crystal's potential comes from a bulk run of its own. The plane waves fade out smoothly around 540 eV in r²SCAN, 510 eV in PBEsol and 570 eV in LAK. The conductance per area, G, is averaged over the electrons' energies at 300 K, with the atoms at rest, and is summed over 32 inequivalent k-points in r²SCAN, on a fixed mesh of 10×6. With G₁ and G₂ the perfect crystals' ballistic conductances, the specific resistance is 1/G − (1/G₁ + 1/G₂)/2, a formula that takes the arriving electrons' directions to be randomised. 1 fΩ m² is 10⁻¹⁵ Ω m². The junction is one boundary of the periodic cell, cut midway to the next on each side, and not relaxed again. The program's second, refined self-consistent run was left out.", "structure_found_by": "The clean boundary is the lowest that r²SCAN relaxed after a search on learned potentials. The learned potential PET-MAD relaxed one C atom in each of 250 of the boundary's holes, which gave 140 unlike sites that lie within 4 Å of its plane and beside a disturbed atom. This series takes that potential's three lowest, and others spread evenly over its ranks. This one was number 87 from the lowest, and r²SCAN relaxed it, with no annealing. The guests repeat with the cell.", "tests": "For three lone O and C atoms at such boundaries in Ru and Cu, finer meshes at the boundary changed the segregation energy by at most 0.025 eV (2.5%). A finer sum over k-points, with 15 Å of each crystal in place of 11, changed the added resistance by at most 3% of itself. Thicker grains weren't tested with a guest. Without one, grains about 1.7 times as thick changed the resistance by 7% in MoSi2, by 4% in Cu and by under 2% in seven other conductors. On 15 ordered grain boundaries in 11 conductors, 25 Å of each crystal in the slab changed the resistance by at most 0.5%. As a second code, SIESTA with TBtrans repeated 21 of our smaller general boundaries and faults in PBEsol, on the same structures and by the same formula. Of those, 9 had guests, and all were drawn at random. Our DFT code's whole resistance differed from SIESTA's by a median 0.9%, and by at most 19%.", "lab_check": "We found no usable measurement of what a known amount of an impurity adds to a boundary's resistance. On elemental metals' clean boundaries this method missed its lab check, as in earlier studies, since real polycrystals resisted up to several times as much. These energies haven't been compared with measurements.", "geometry": {"chosen": "At random, from the boundaries with unlike planes on the two sides that fit a small periodic cell, are turned by over 15° and lie over 10° from a symmetric one, leaving out those near Σ3 to Σ11. It stands for a general boundary, but isn't a draw from a real film's.", "lower grain": {"plane": "(3 -4 0)", "along_x": "[0 0 -1]"}, "upper grain": {"plane": "(2 -11 10)", "along_x": "[-1 -2 -2]"}, "disorientation_deg": 52.2, "that_smallest_equivalent_rotation's_axis_from_the_boundary's_normal_deg": 90, "sigma": 75, "largest_strain_of_either_grain_in_the_plane_percent": 0.0, "r²SCAN_lattice_constants_A": [3.151, 3.151, 3.151]}, "guests_per_nm2": 0.67, "segregation_energy_eV": {"r²SCAN": -0.6, "PBEsol": -0.64, "RPBE": -0.57}, "resistance": {"r²SCAN": {"specific_resistance_fOhm_m2": 0.983, "conductance_per_fOhm_m2": 0.5458, "perfect_crystal's_ballistic_conductance_per_fOhm_m2": {"lower grain": 1.19, "upper grain": 1.17}, "percent_of_channels_reflected": {"lower grain": 54.0, "upper grain": 53.3}, "percent_that_must_reflect_for_want_of_a_channel_at_the_same_wavevector_of_this_cell": {"lower grain": 6.0, "upper grain": 4.0}, "change_in_the_resistance_on_every_other_k_point_percent": 0.5}, "PBEsol": {"specific_resistance_fOhm_m2": 0.941, "conductance_per_fOhm_m2": 0.5669, "perfect_crystal's_ballistic_conductance_per_fOhm_m2": {"lower grain": 1.22, "upper grain": 1.21}, "percent_of_channels_reflected": {"lower grain": 53.7, "upper grain": 53.0}, "percent_that_must_reflect_for_want_of_a_channel_at_the_same_wavevector_of_this_cell": {"lower grain": 5.0, "upper grain": 4.0}, "change_in_the_resistance_on_every_other_k_point_percent": 0.8}, "LAK": {"specific_resistance_fOhm_m2": 1.04, "conductance_per_fOhm_m2": 0.521, "perfect_crystal's_ballistic_conductance_per_fOhm_m2": {"lower grain": 1.15, "upper grain": 1.13}, "percent_of_channels_reflected": {"lower grain": 54.5, "upper grain": 53.8}, "percent_that_must_reflect_for_want_of_a_channel_at_the_same_wavevector_of_this_cell": {"lower grain": 6.0, "upper grain": 4.0}, "change_in_the_resistance_on_every_other_k_point_percent": 0.4}}, "its_range_across_methods_as_percent_of_their_mean": 9.9, "resistivity_that_one_such_boundary_across_a_line_every_10_nm_would_add_uOhm_cm": {"r²SCAN": 9.83, "PBEsol": 9.41, "LAK": 10.4}, "the_clean_boundary": {"r²SCAN_energy_J_m2": 2.03, "specific_resistance_fOhm_m2": {"r²SCAN": 0.945, "PBEsol": 0.906, "LAK": 0.999}}, "added_resistance": {"fOhm_m2": {"r²SCAN": 0.039, "PBEsol": 0.035, "LAK": 0.041}, "as_percent_of_the_clean": {"r²SCAN": 4.1, "PBEsol": 3.9, "LAK": 4.1}, "agreement": "Every method has the resistance rise.", "fOhm_m2_on_every_other_k_point": {"r²SCAN": 0.046, "PBEsol": 0.043, "LAK": 0.047}}, "the_boundary": {"about": "In r²SCAN, against the perfect crystal with as many atoms. An atom is disturbed if its dozen or so nearest neighbours lie, as a root mean square, over 0.27 Å from their places on either side. Those counts, the distances and the holes are of the host's atoms alone. A guest's neighbours reach to 1.25 times its shortest bond to another element, allowing for the atoms' sizes.", "guests": [{"height_over_the_boundary's_plane_A": 2.5, "neighbours_A": [["Mo", 1.98], ["Mo", 2.03], ["Mo", 2.07], ["Mo", 2.1], ["Mo", 2.2], ["Mo", 2.21]], "Voronoi_volume_A3": 9.3, "Bader_charge_e": -1.55}], "the_guest_in_the_bulk": {"sort": "an added atom", "neighbours_A": [["Mo", 1.95], ["Mo", 1.95], ["Mo", 2.18], ["Mo", 2.18], ["Mo", 2.18], ["Mo", 2.18]], "Voronoi_volume_A3": 9.2, "Bader_charge_e": -1.56}, "farthest_that_a_host_atom_moved_A": 0.62, "with_the_guests": {"repeat's_area_A2": 148.9, "excess_volume_A3_per_A2": 0.25, "disturbed_atoms_per_nm2": 32.2, "thickness_of_their_layer_A": 5.4, "change_in_pairs_within_3.8_A_per_nm2": {"Mo–Mo": -7.4}, "shortest_distances_A": {"Mo–Mo": {"here": 2.37, "in_the_bulk": 2.73}}, "roomiest_hole's_distance_to_its_atoms_A": {"here": 2.25, "in_the_bulk": 1.76}}, "clean": {"repeat's_area_A2": 148.9, "excess_volume_A3_per_A2": 0.23, "disturbed_atoms_per_nm2": 31.6, "thickness_of_their_layer_A": 5.2, "change_in_pairs_within_3.8_A_per_nm2": {"Mo–Mo": -7.4}, "shortest_distances_A": {"Mo–Mo": {"here": 2.39, "in_the_bulk": 2.73}}, "roomiest_hole's_distance_to_its_atoms_A": {"here": 2.23, "in_the_bulk": 1.76}}}, "structure": {"repeat_in_the_plane_A": [[9.4523, 0.0, 0.0], [-3.1508, 15.7539, 0.0]], "lower_crystal": {"fills_the_heights_below_A": -0.158, "vectors_A": [[-3.1508, 0.0, 0.0], [0.0, -15.7539, 0.0], [1.5754, -2.2055, 0.3151]], "atoms_A": [["Mo", 4.726, 7.877, 0.0]]}, "atoms_between_A": [["Mo", 4.726, 7.879, -0.006], ["Mo", -1.575, 7.877, 0.0], ["Mo", 1.576, 7.875, 0.006], ["Mo", 3.182, 5.669, 0.303], ["Mo", 6.33, 5.667, 0.308], ["Mo", 0.032, 5.667, 0.31], ["Mo", 1.616, 3.461, 0.608], ["Mo", 4.766, 3.459, 0.614], ["Mo", 7.915, 3.458, 0.626], ["Mo", 3.17, 1.25, 0.93], ["Mo", 0.013, 1.248, 0.939], ["Mo", 6.313, 1.25, 0.938], ["Mo", -1.596, 14.809, 1.267], ["Mo", 4.7, 14.812, 1.277], ["Mo", 1.553, 14.811, 1.283], ["Mo", 6.252, 12.626, 1.584], ["Mo", -0.045, 12.625, 1.584], ["Mo", 3.101, 12.62, 1.601], ["Mo", -1.625, 10.408, 1.882], ["Mo", 4.678, 10.411, 1.899], ["Mo", 1.535, 10.41, 1.902], ["Mo", 0.002, 8.18, 2.194], ["Mo", 6.288, 8.178, 2.2], ["Mo", 3.148, 8.181, 2.206], ["Mo", 4.77, 5.984, 2.526], ["Mo", 1.619, 5.971, 2.528], ["Mo", 7.921, 5.976, 2.529], ["Mo", 3.217, 3.795, 2.798], ["Mo", 0.062, 3.794, 2.811], ["Mo", 6.37, 3.797, 2.814], ["Mo", 1.62, 1.562, 3.091], ["Mo", 4.775, 1.562, 3.123], ["Mo", 7.909, 1.556, 3.128], ["Mo", 6.249, 15.107, 3.506], ["Mo", -0.044, 15.108, 3.516], ["Mo", 3.094, 15.114, 3.538], ["Mo", -1.664, 12.949, 3.79], ["Mo", 4.634, 12.959, 3.818], ["Mo", 1.484, 12.974, 3.832], ["Mo", -0.094, 10.752, 4.047], ["Mo", 6.204, 10.755, 4.064], ["Mo", 3.06, 10.726, 4.091], ["Mo", -1.612, 8.475, 4.318], ["Mo", 1.605, 8.463, 4.388], ["Mo", 4.701, 8.494, 4.405], ["Mo", 3.261, 6.272, 4.748], ["Mo", 0.091, 6.253, 4.781], ["Mo", 6.398, 6.246, 4.803], ["Mo", 4.878, 4.118, 5.02], ["Mo", 1.728, 4.081, 5.02], ["Mo", 8.03, 4.119, 5.056], ["Mo", 0.132, 1.886, 5.182], ["Mo", 3.278, 1.888, 5.185], ["Mo", 6.428, 1.897, 5.23], ["Mo", -1.746, 15.41, 5.728], ["Mo", 4.501, 15.371, 5.871], ["Mo", 1.368, 15.385, 6.032], ["Mo", -0.246, 13.253, 6.101], ["Mo", 2.893, 13.233, 6.12], ["Mo", 6.096, 13.321, 6.132], ["Mo", -1.794, 11.061, 6.192], ["Mo", 1.371, 11.016, 6.198], ["Mo", 4.549, 11.112, 6.236], ["Mo", -0.128, 8.776, 6.305], ["Mo", 6.244, 8.749, 6.418], ["Mo", 3.153, 8.754, 6.62], ["Mo", 1.885, 6.455, 7.038], ["Mo", 4.985, 6.537, 7.148], ["Mo", 3.492, 4.287, 7.221], ["Mo", 8.254, 1.95, 7.254], ["Mo", 1.973, 1.874, 7.276], ["Mo", 0.377, 4.25, 7.28], ["Mo", -1.276, 6.525, 7.29], ["Mo", 5.093, 2.131, 7.328], ["Mo", 6.664, 4.36, 7.329], ["Mo", 1.05, 8.804, 8.365], ["Mo", -1.707, 9.328, 8.432], ["Mo", 5.113, 10.01, 8.459], ["Mo", -0.171, 11.61, 8.459], ["Mo", 2.569, 10.979, 8.469], ["Mo", 4.111, 13.109, 8.512], ["Mo", 6.663, 12.261, 8.512], ["Mo", 1.386, 13.784, 8.572], ["Mo", -1.266, 14.576, 8.574], ["Mo", 5.574, 15.28, 8.73], ["Mo", 6.082, 0.186, 8.904], ["Mo", 3.424, 0.848, 9.194], ["Mo", 0.63, 1.733, 9.383], ["Mo", 7.397, 2.49, 9.511], ["Mo", 2.286, 3.792, 9.568], ["Mo", 4.862, 3.228, 9.582], ["Mo", -0.5, 4.602, 9.697], ["Mo", 3.927, 6.127, 9.709], ["Mo", 1.333, 6.384, 9.715], ["Mo", 6.43, 5.466, 9.739], ["Mo", -1.227, 7.559, 10.183], ["Mo", 5.53, 8.277, 10.247], ["C", 0.879, 8.196, 10.362], ["Mo", 2.916, 9.022, 10.426], ["Mo", 0.24, 10.11, 10.594], ["Mo", 7.112, 10.586, 10.649], ["Mo", 4.523, 11.304, 10.691], ["Mo", 1.914, 12.113, 10.766], ["Mo", -0.781, 12.851, 10.804], ["Mo", 6.074, 13.532, 10.875], ["Mo", 3.453, 14.256, 10.976], ["Mo", 0.799, 14.95, 11.098], ["Mo", -1.859, 15.682, 11.24], ["Mo", 8.093, 0.644, 11.372], ["Mo", 5.457, 1.371, 11.496], ["Mo", 2.83, 2.098, 11.608], ["Mo", 0.186, 2.851, 11.738], ["Mo", 7.002, 3.595, 11.85], ["Mo", 4.397, 4.338, 11.89], ["Mo", 1.79, 5.03, 12.001], ["Mo", -0.84, 5.766, 12.118], ["Mo", 6.015, 6.541, 12.204], ["Mo", 3.405, 7.232, 12.313], ["Mo", 0.786, 7.991, 12.421], ["Mo", 7.611, 8.771, 12.576], ["Mo", 4.993, 9.482, 12.666], ["Mo", 2.393, 10.243, 12.768], ["Mo", -0.25, 11.017, 12.931], ["Mo", 6.576, 11.737, 12.969], ["Mo", 3.968, 12.458, 13.052], ["Mo", 1.324, 13.198, 13.152], ["Mo", -1.313, 13.931, 13.253], ["Mo", 5.508, 14.647, 13.351], ["Mo", 2.867, 15.368, 13.464], ["Mo", 3.383, 0.35, 13.581], ["Mo", 0.747, 1.082, 13.694], ["Mo", 7.56, 1.807, 13.808], ["Mo", 4.933, 2.546, 13.911], ["Mo", 2.32, 3.285, 14.01], ["Mo", -0.31, 4.019, 14.118], ["Mo", 6.517, 4.764, 14.222], ["Mo", 3.908, 5.495, 14.317], ["Mo", 1.291, 6.218, 14.434], ["Mo", -1.332, 6.971, 14.54], ["Mo", 5.495, 7.705, 14.636], ["Mo", 2.879, 8.437, 14.741], ["Mo", 0.269, 9.184, 14.872], ["Mo", 7.087, 9.924, 14.971], ["Mo", 4.47, 10.658, 15.065], ["Mo", 1.856, 11.398, 15.178], ["Mo", -0.78, 12.138, 15.282], ["Mo", 6.043, 12.869, 15.377], ["Mo", 3.413, 13.598, 15.475], ["Mo", 0.781, 14.333, 15.583], ["Mo", -1.855, 15.059, 15.692]], "upper_crystal": {"fills_the_heights_above_A": 15.744, "vectors_A": [[-9.4523, 0.0, 0.0], [3.1508, -15.7539, 0.0], [-2.6256, 0.7352, 0.105]], "atoms_A": [["Mo", 1.296, -0.695, 15.692]]}}, "run_times": ["relaxations of the guest in the boundary's holes, on the learned potential PET-MAD (296 atoms): 658 s on 32 vCPUs (AMD EPYC).", "r²SCAN relaxation of the boundary with its guest, in our DFT code (296 atoms): 30 s on one H100.", "r²SCAN single points of the grains' perfect crystals, in our DFT code, 2 runs (1 atoms): 7 to 11 s each on one H200.", "r²SCAN relaxation of the clean boundary, in our DFT code (294 atoms): 13 s on one H200.", "relaxations of the guest in the perfect crystal's holes, on the learned potential PET-MAD (145 atoms): 44 s on 32 vCPUs (AMD EPYC).", "r²SCAN relaxation of the guest in the perfect crystal, in our DFT code, 2 runs (144 to 145 atoms): 14 to 24 s each on one H200.", "r²SCAN single point of the perfect supercell, in our DFT code, 2 runs (144 atoms): 8 to 79 s each on one H200.", "r²SCAN single point of the guest in the perfect crystal, in our DFT code (145 atoms): 89 s on one H200.", "PBEsol relaxation of the bulk, in our DFT code (1 atoms): 7 s on 16 vCPUs (AMD EPYC).", "PBEsol single point of the guest in the perfect crystal, in our DFT code (145 atoms): 55 s on one H200.", "PBEsol single point of the perfect supercell, in our DFT code (144 atoms): 38 s on one H200.", "RPBE relaxation of the bulk, in our DFT code (1 atoms): 9 s on 16 vCPUs (AMD EPYC).", "RPBE single point of the guest in the perfect crystal, in our DFT code (145 atoms): 60 s on one H100.", "RPBE single point of the perfect supercell, in our DFT code (144 atoms): 38 s on one H200.", "r²SCAN single point of the bicrystal with its guests, in our DFT code (296 atoms): 162 s on one H200.", "PBEsol single point of the bicrystal with its guests, in our DFT code (296 atoms): 88 s on one H200.", "PBEsol single points of the grains' perfect crystals, in our DFT code (1 atoms): 12 s on one H200.", "RPBE single point of the bicrystal with its guests, in our DFT code (296 atoms): 91 s on one H200.", "RPBE single points of the grains' perfect crystals, in our DFT code (1 atoms): 12 s on one H200.", "r²SCAN single point of the bicrystal, in our DFT code (294 atoms): 154 s on one H200.", "PBEsol single point of the bicrystal, in our DFT code (294 atoms): 83 s on one H200.", "RPBE single point of the bicrystal, in our DFT code (294 atoms): 97 s on one H100.", "r²SCAN transmission in our DFT code, 2 runs (436 to 437 atoms): 493 to 521 s each on one H200.", "PBEsol transmission in our DFT code, 2 runs (436 to 437 atoms): 451 s each on one H200.", "LAK transmission in our DFT code, 2 runs (436 to 437 atoms): 550 to 591 s each on one H200.", "r²SCAN relaxation of the boundary with its guests taken out again, in our DFT code (294 atoms): 30 s on one H200."]}